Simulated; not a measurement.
{"formula": "In2GaPuI6", "space_group": "R3", "property": "relaxed structure and formation energy", "method": {"name": "r²SCAN+rVV10", "program": "dft", "known_error": "On compounds of Pa to Cm in our tests, with or without rVV10, it missed over 50 measured formation enthalpies by 0.07 to 0.08 eV per atom and 147 volumes by 2.2% on average."}, "notes": ["A learned potential took the relaxation's first steps, and DFT finished it. No distortion of lower symmetry was looked for, except any that an order of spins or orbitals brings, so the crystal may be unstable against one.", "The values with spin–orbit coupling rest on a further run, with no atom moved and the spins started along c. All the others leave it out. With Pa to Cm we haven't tested the coupling's effect on the formation energy against measurement, and it can differ much between functionals and between programs.", "The hull is built from a list of measured and predicted phases of these elements, in the same method. Most of those were relaxed by a learned potential and then loosely by DFT, which in a few left the potential's cell as it was.", "In our tests the cohesive energies of Th to Cm missed by up to 1 eV per atom.", "The density takes Pu's mass number as 244.", "A label such as In1 counts that element's sites, in the structure's order.", "Our list of phases has no other structure of this formula, so none was compared.", "A partly filled 5f shell has several states in r²SCAN, and a calculation can end in one that is up to 0.1 eV per atom above the lowest, with another gap and another ranking of the magnetic orders.", "The moments on plutonium are the spins alone, without the orbital moment, which opposes the spin and is usually as large or larger. The real moments on plutonium, and their order, may be quite different, or they may vanish. With five 5f electrons plutonium's real moment is about 1 μB at most, and with six it is zero, so a larger spin here doesn't mean a larger real moment.", "Plutonium has no stable isotope, so this crystal is radioactive.", "Its gap is called direct or indirect in the zone of the magnetic cell, which is twice as large as the crystal's primitive cell and folds its bands. r²SCAN puts the filled 5f levels of plutonium too high and the empty ones too low, so the real gap may be much wider than r²SCAN's, as it was by 1.5 to 2 eV in our tests of three dioxides.", "r²SCAN+rVV10 can choose the wrong magnetic order, or give one to a crystal that really has none."], "caution": "Some of these results are doubtful; see the notes after them.", "values": {"formation_energy_eV_per_atom": -0.778, "energy_above_hull_meV_per_atom": 79, "cohesive_energy_eV_per_atom": 2.85, "band_gap_eV": 0.82, "gap_is_direct": false, "least_direct_gap_eV": 0.92, "density_g_per_cm3": 5.03, "volume_Å3_per_atom": 43.09, "magnetic_order": "antiferromagnetic", "kind_of_order_is_decided_in_this_method": false, "net_moment_μB_per_formula_unit": 0.0, "formation_energy_with_spin_orbit_eV_per_atom": -0.753, "band_gap_with_spin_orbit_eV": 0.81, "dimensions_of_bonding": 3, "is_polar": true, "nearest_neighbours_Å": {"Pu–I": 3.08, "Ga–I": 3.19, "In–I": 3.46}, "neighbours": {"In1": "6 I at 3.46 Å [InI₆ octahedron, angles 76 to 108°]", "In2": "6 I at 3.48 Å", "Ga": "6 I (3 at 3.19 and 3 at 3.25 Å) [GaI₆ octahedron, angles 84 to 101°]", "Pu": "6 I (3 at 3.08 and 3 at 3.10 Å) [PuI₆ octahedron, angles 87 to 94°]", "I1": "1 Pu at 3.08 Å, 1 Ga at 3.25 Å and 2 In at 3.46 and 3.48 Å", "I2": "1 Pu at 3.10 Å, 1 Ga at 3.19 Å and 2 In at 3.46 and 3.48 Å"}, "lowest_mixture_of_other_formulas": [{"formula": "PuI3", "space_group": "Cmcm", "share_of_atoms": 0.4, "formation_energy_eV_per_atom": -1.414, "structure_is_from": "the Materials Project"}, {"formula": "InI", "space_group": "Cmcm", "share_of_atoms": 0.3, "formation_energy_eV_per_atom": -0.522, "structure_is_from": "the Materials Project"}, {"formula": "InGaI3", "space_group": "P2_1/c", "share_of_atoms": 0.25, "formation_energy_eV_per_atom": -0.542, "structure_is_from": "OQMD"}, {"formula": "Ga", "share_of_atoms": 0.05}], "energy_above_that_mixture_meV_per_atom": 79}, "structure": {"cell": {"a": 8.482, "c": 20.75}, "sites": [["In", "3a", 0, 0, 0], ["In", "3a", 0, 0, 0.4879], ["Ga", "3a", 0, 0, 0.2031], ["Pu", "3a", 0, 0, 0.6969], ["I", "9b", 0.0001, 0.3951, 0.4429], ["I", "9b", 0.06, 0.6993, 0.273]], "relaxed_in": "r²SCAN+rVV10", "before_relaxation": {"source": "a calculated one from the Alexandria database", "space_group": "R3", "cell": {"a": 8.478, "c": 22.122}, "sites": [["In", "3a", 0, 0, 0], ["In", "3a", 0, 0, 0.4933], ["Ga", "3a", 0, 0, 0.196], ["Pu", "3a", 0, 0, 0.6914], ["I", "9b", 0.0036, 0.3956, 0.4354], ["I", "9b", 0.062, 0.7007, 0.2705]]}}, "notes_on_the_results": {"notes": ["Through its 6 I, In1 shares a face with 1 Ga, edges with 3 Pu, and corners with 6 In (In–I–In 115 to 124°) and 3 Ga. Through its 6 I, In2 shares a face with 1 Pu, edges with 3 Ga, and corners with 6 In (In–I–In 115 to 124°) and 3 Pu. Through its 6 I, Ga shares a face with 1 In, edges with 3 In, and corners with 3 In and 6 Pu. Through its 6 I, Pu shares a face with 1 In, edges with 3 In, and corners with 3 In and 6 Ga.", "The formation energy is relative to fcc In, α-Ga, distorted δ-Pu (not its usual form, antiferromagnetic in r²SCAN+rVV10, unlike the real metal) and solid I₂.", "The magnetic order is undecided, since the lowest states are too close to rank with confidence.", "The gap depends on the order: in r²SCAN+rVV10 and on the same k-points, another state, with a net moment of 5.0 μB per formula unit, has a gap that is 0.08 eV narrower.", "In its magnetic order, a distortion strains the crystal by up to 0.2% and shifts atoms by up to 0.02 Å, which is averaged out in the structure that is given.", "Spin–orbit coupling changes the gap by at most a third, and on average narrows the direct gaps by under a third of the least one, so the bands are taken not to be inverted by it. Its band edges weren't searched for again with spin–orbit coupling, so its gap with that may be too wide."]}, "run_times": {"relaxation_and_ground_state": ["The learned potential PET-OMat, first guess at the structure, which DFT may not use (10 atoms): 7 s on 4 vCPUs (AMD EPYC).", "r²SCAN+rVV10 single point, 3 runs (10 atoms, spin-polarised): from 67 s (3×3×3 k-mesh, light settings) to 4.2 min (3×3×3 k-mesh) on 4 vCPUs (Intel Xeon), summing to 6.6 min.", "r²SCAN+rVV10 single point, 5 runs (spin-polarised): from 19 s to 4.3 min (both of those: 20 atoms, 16 k-points, light settings) on 16 vCPUs, summing to 13 min.", "r²SCAN+rVV10 relaxation, 6 runs (spin-polarised): from 2.5 min (10 atoms, 98 k-points, 2 steps) to 51 min (20 atoms, 24 k-points, 12 steps) on 16 vCPUs (Intel Xeon), summing to 2.4 h.", "r²SCAN+rVV10 single point with band energies, 4 runs (20 atoms, spin-polarised): from 6.5 min (18 k-points, bands at 11 k-points) to 27 min (60 k-points, bands at 126 k-points) on 16 vCPUs (Intel Xeon), summing to 63 min.", "r²SCAN+rVV10+SOC single point with band energies (20 atoms, 18 k-points, bands at 11 k-points): 45 min on 16 vCPUs (Intel Xeon).", "Together these used 71 vCPU-hours."]}}